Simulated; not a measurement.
{"material": "TiRe on GaSb(001)", "family": "metallic compounds on III–V and II–VI semiconductors", "design": {"semiconductor": "GaSb", "face": "(001)", "contact": "TiRe"}, "name": "TiRe on GaSb(001)", "semiconductor": "GaSb", "semiconductor_face": "(001)", "contact": "TiRe", "contact_structure": "relaxed from COD 1523516", "contact_space_group": "Pm-3m", "spin": "none, so any magnetic order is left out", "terminating_element": null, "segregated_element": null, "method": "Periodic cells of alternating semiconductor and contact, each with two interfaces and its own orientation of the contact, which takes the strain. The learned potential PET-MAD chose each cell's endings and arrangement. Our DFT code then relaxed all but the semiconductor's middle in r²SCAN (PAW, 480 eV). A barrier joins r²SCAN's Fermi level to the bulk's HSE06 band edges through the electrostatic potential in that middle, with spin–orbit coupling in the valence edge. It and the interface energy are means of the cell's two interfaces. The interface energy is against the bulk semiconductor and the strained contact, whose strain energy is the learned potential's, at the chemical potentials given, which are in the middle of any range that is left free, and against the pure element for any added atoms. That with no reservoir has each cell at the potentials that favour it least, of those that the two crystals allow. A relaxation has settled once its forces are under 0.12 eV/Å and the next step promises under 0.03 eV, or once they are under 0.35 eV/Å and two steps have gained under 0.03 eV.", "check_against_measurements": {"summary": "This method failed its comparison with measurements on such contacts. Against 47 published barriers of cleanly laid contacts on III–V crystals, nearly all pure metals and two on an antimony-covered face, it was 0.30 eV off (root mean square), and 0.19 eV too low on average. The difference between two contacts on one crystal was 0.22 eV off, which is worse than the 0.17 eV of predicting none, though the difference between two semiconductors under one metal did beat that. These compounds, the ordered alloys and interface energies are unchecked. So these values are this method's, and aren't known to be a real contact's.", "properties": {}}, "notes": ["with one cell, the barrier is that of the arrangement found, and another search could give a different one", "every interface is clean and at 0 K; the search lets the outer 3 to 4 Å of each crystal mix, which for a reactive metal can take up most or all of the contact, as that may be only 11 Å thick", "the search is short and can miss the lowest arrangement, and the barriers have no image lowering or band bending", "the k-mesh is shifted to leave out the zone's centre, so states at a band's very edge aren't sampled; a negative barrier means that the Fermi level lies in the band, and its size is rough", "VASP supplied the band edges' small steps from the k-mesh to the true extrema, and the spin–orbit shift"], "caution": "Some of these results are doubtful; see the notes after them.", "electron_barrier_eV": 0.66, "hole_barrier_eV": -0.13, "hse06_band_gap_eV": 0.54, "interface_energy_J_per_m2": 0.43, "interface_energy_with_no_reservoir_J_per_m2": 0.9, "values_are": "means over the cells", "cells_without_a_result": 0, "barrier_standard_error_eV": 0.31, "barrier_standard_error_is": "from the difference between a cell's two interfaces", "chemical_potentials_against_the_elements_eV": {"Ga": -0.23, "Sb": -0.23, "Ti": -0.44, "Re": -0.44}, "cells": [{"contact_face": "(100)", "contact_strains_percent": [-1.2, -1.2], "area_angstrom2": 37.6, "formula": "Ga18Re16Sb18Ti21", "electron_barrier_eV": 0.66, "hole_barrier_eV": -0.13, "interface_energy_J_per_m2": 0.43, "rough_electron_barriers_at_the_semiconductors_upper_and_lower_faces_from_the_field_in_its_middle_eV": [0.98, 0.35], "k_mesh": [4, 4, 1], "largest_force_eV_per_angstrom": 0.098, "relaxation_settled": true, "thickest_mixed_layer_angstrom": 0.2, "contact_atoms": 37, "contact_atoms_over_3.6_angstrom_from_the_semiconductors": 21, "structure_from_the_learned_potential": {"lattice_angstrom": [[4.336, 4.336, 0.0], [-4.336, 4.336, 0.0], [2.16, 0.258, 41.244]], "species": ["Ti", "Ti", "Ti", "Ti", "Re", "Re", "Re", "Re", "Ti", "Ti", "Ti", "Ti", "Ga", "Sb", "Sb", "Ti", "Ga", "Sb", "Sb", "Ga", "Ga", "Sb", "Sb", "Ga", "Ga", "Sb", "Sb", "Ga", "Ga", "Sb", "Sb", "Ga", "Ga", "Sb", "Sb", "Ga", "Ga", "Sb", "Sb", "Ga", "Ga", "Sb", "Sb", "Ga", "Ga", "Ga", "Ga", "Sb", "Sb", "Ti", "Ti", "Ti", "Ti", "Re", "Re", "Re", "Re", "Ti", "Ti", "Ti", "Ti", "Re", "Re", "Re", "Re", "Ti", "Ti", "Ti", "Ti", "Re", "Re", "Re", "Re"], "cartesian_positions_angstrom": [[-2.156, 6.243, -17.798], [0.009, 8.408, -17.797], [0.013, 4.072, -17.796], [2.18, 6.236, -17.796], [0.007, 1.904, -16.199], [0.014, 6.24, -16.198], [-2.158, 4.07, -16.183], [2.178, 4.072, -16.147], [-2.157, 6.25, -14.729], [2.179, 6.225, -14.716], [0.011, 8.41, -14.712], [0.012, 4.074, -14.71], [-2.154, 4.051, -13.057], [0.025, 1.922, -12.84], [-0.007, 6.26, -12.84], [2.178, 4.055, -12.678], [2.175, 2.19, -10.818], [-2.17, 4.049, -10.048], [2.167, 4.776, -9.944], [-4.333, 4.317, -8.457], [-0.008, 4.317, -8.461], [0.026, 2.154, -6.904], [-0.026, 6.488, -6.905], [-2.168, 2.168, -5.366], [2.168, 2.168, -5.366], [-2.168, 4.336, -3.833], [2.168, 4.336, -3.833], [0.0, 0.0, -2.3], [0.0, 4.336, -2.3], [0.0, 2.168, -0.766], [0.0, 6.504, -0.766], [-2.168, 2.168, 0.766], [2.168, 2.168, 0.766], [-2.168, 4.336, 2.3], [2.168, 4.336, 2.3], [0.0, 0.0, 3.833], [0.0, 4.336, 3.833], [0.0, 2.168, 5.366], [0.0, 6.504, 5.366], [-2.22, 2.165, 6.925], [2.22, 2.165, 6.926], [-2.166, 4.332, 8.463], [2.167, 4.334, 8.462], [-0.0, 0.871, 9.791], [0.0, 3.455, 9.796], [0.004, 8.616, 12.156], [0.006, 4.394, 12.158], [-2.139, 6.501, 12.249], [2.145, 6.502, 12.251], [2.17, 4.332, 14.108], [-2.163, 4.332, 14.109], [0.003, 2.164, 14.11], [0.003, 6.503, 14.121], [0.001, 4.325, 15.551], [0.001, 0.003, 15.551], [-2.165, 6.5, 15.571], [2.168, 6.5, 15.571], [2.168, 4.332, 17.178], [0.001, 6.5, 17.178], [-2.166, 4.331, 17.178], [0.001, 2.163, 17.178], [-2.167, 6.497, 18.734], [0.001, 4.328, 18.731], [0.001, 8.665, 18.729], [2.169, 6.497, 18.734], [-2.166, 4.329, 20.312], [0.002, 2.161, 20.312], [0.002, 6.497, 20.312], [2.169, 4.329, 20.312], [-2.166, 6.496, 21.888], [0.002, 4.328, 21.89], [0.002, 8.664, 21.89], [2.17, 6.496, 21.889]]}, "structure_relaxed_in_r2scan": {"lattice_angstrom": [[4.336, 4.336, 0.0], [-4.336, 4.336, 0.0], [2.162, 0.27, 41.213]], "species": ["Ti", "Ti", "Ti", "Ti", "Re", "Re", "Re", "Re", "Ti", "Ti", "Ti", "Ti", "Ga", "Sb", "Sb", "Ti", "Ga", "Sb", "Sb", "Ga", "Ga", "Sb", "Sb", "Ga", "Ga", "Sb", "Sb", "Ga", "Ga", "Sb", "Sb", "Ga", "Ga", "Sb", "Sb", "Ga", "Ga", "Sb", "Sb", "Ga", "Ga", "Sb", "Sb", "Ga", "Ga", "Ga", "Ga", "Sb", "Sb", "Ti", "Ti", "Ti", "Ti", "Re", "Re", "Re", "Re", "Ti", "Ti", "Ti", "Ti", "Re", "Re", "Re", "Re", "Ti", "Ti", "Ti", "Ti", "Re", "Re", "Re", "Re"], "cartesian_positions_angstrom": [[-2.16, 6.232, -17.798], [0.004, 8.392, -17.79], [0.012, 4.056, -17.79], [2.175, 6.213, -17.79], [0.004, 1.892, -16.194], [0.011, 6.228, -16.194], [-2.16, 4.052, -16.204], [2.175, 4.054, -16.131], [-2.161, 6.232, -14.79], [2.176, 6.203, -14.753], [0.033, 8.396, -14.766], [-0.017, 4.059, -14.765], [-2.16, 4.014, -12.825], [0.031, 1.906, -12.776], [-0.017, 6.242, -12.776], [2.175, 4.061, -12.667], [2.173, 2.304, -10.742], [-2.165, 4.15, -10.004], [2.171, 4.871, -9.941], [-4.372, 4.293, -8.437], [0.041, 4.293, -8.437], [0.026, 2.132, -6.897], [-0.025, 6.468, -6.897], [-2.168, 2.168, -5.366], [2.168, 2.168, -5.366], [-2.168, 4.336, -3.833], [2.168, 4.336, -3.833], [0.0, 0.0, -2.3], [0.0, 4.336, -2.3], [0.0, 2.168, -0.766], [0.0, 6.504, -0.766], [-2.168, 2.168, 0.766], [2.168, 2.168, 0.766], [-2.168, 4.336, 2.3], [2.168, 4.336, 2.3], [0.0, 0.0, 3.833], [0.0, 4.336, 3.833], [0.0, 2.168, 5.366], [0.0, 6.504, 5.366], [-2.215, 2.168, 6.918], [2.215, 2.168, 6.918], [-2.166, 4.336, 8.453], [2.169, 4.336, 8.453], [0.002, 0.858, 9.804], [0.002, 3.471, 9.799], [0.003, 8.625, 12.14], [0.002, 4.373, 12.139], [-2.132, 6.498, 12.17], [2.136, 6.498, 12.172], [2.17, 4.33, 14.131], [-2.165, 4.33, 14.131], [0.003, 2.161, 14.12], [0.002, 6.501, 14.159], [0.001, 4.325, 15.522], [0.001, -0.001, 15.521], [-2.168, 6.498, 15.534], [2.17, 6.498, 15.534], [2.167, 4.33, 17.149], [0.001, 6.498, 17.151], [-2.166, 4.33, 17.149], [0.0, 2.16, 17.144], [-2.167, 6.498, 18.699], [0.0, 4.324, 18.703], [0.0, 8.662, 18.702], [2.169, 6.498, 18.699], [-2.169, 4.324, 20.281], [0.001, 2.156, 20.28], [0.001, 6.496, 20.282], [2.17, 4.324, 20.281], [-2.167, 6.491, 21.865], [0.001, 4.325, 21.863], [0.001, 8.664, 21.86], [2.168, 6.491, 21.865]]}}], "notes_on_the_results": {"notes": ["at hole barriers under −0.07 eV the Fermi level is inside r²SCAN's own valence band, whose holes may hold the barrier up", "the search could add or remove atoms at the chemical potentials given, as if from a reservoir, and the interface energy includes what that gained; had the two crystals been their only source, with pure elements left over, the same cells would give 0.90 J/m², or less if those elements reacted in turn", "the calculated gap is 0.2 to 0.4 eV narrower than the measured one"]}, "run_times": ["structure search with the learned potential PET-MAD (73 atoms): 464 s on 16 vCPUs (AMD EPYC).", "r²SCAN relaxation in our DFT code (73 atoms): 332 s on 16 vCPUs (AMD EPYC).", "r²SCAN single point in our DFT code (73 atoms): 344 s on 16 vCPUs (AMD EPYC)."]}